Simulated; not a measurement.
{"material": "amorphous As₁₆Ge₉Se₄₆Te₂₉", "family": "selector and phase-change alloys", "design": {"base": "Se", "second": "Ge", "second_percent": 9, "third": "As", "third_percent": 16, "fourth": "Te", "fourth_percent": 29}, "nominal_atomic_percent": {"As": 16.0, "Ge": 9.0, "Se": 46.0, "Te": 29.0}, "method": "One cell of this glass, which learned potentials quenched from the melt and DFT then relaxed. One cell's values scatter about the glass's. The melts were cooled under a load, which was chosen to bring six trial glasses near their measured densities. So fast a quench leaves more disorder than a real glass has, and the composition may really crystallise or unmix. VASP then calculated the cells in r²SCAN+rVV10 at one k-point, without spin. A cell counts as relaxed if no force is over 0.15 eV/Å. A learned potential proposes how the ions follow a strain or a field, and directions in which it slides are pinned. That can leave one cell's modulus a fifth too high. The moduli are Voigt's averages, an upper bound. Neighbours are counted within 0.4 Å of the sum of their covalent radii but not across four-membered rings, and their means are over the atoms. The mean bond length averages each kind of bond's median. The formation energy is from the elements' crystals and molecules, whose runs had their own cutoff and k-meshes, with no correction. The electrons' responses are plain r²SCAN's. The spectrum is of independent electrons on a finer mesh, with the empty bands raised by HSE06's shift. Tauc's line is fitted where α is 100,000 to 400,000 per cm. The index is at 1550 nm, from that spectrum alone. The index leaves out the defects' absorption, below the Tauc gap or under 0.25 eV in r²SCAN. A nearly gapless cell's index can be a fifth from the others'.", "check_against_measurements": {"summary": "Against measurements on chalcogenide films and glasses, this method's mean error, and its root-mean-square error in a change, were: density 3% low and 4% (32 cases, and 1 with no value); Young's modulus 14% low and 20% (32 cases); index 7% high and 11% (18 cases); dielectric constant κ 4% high and 24% (8 cases, and 2 with no value); Tauc gap 22% low and 29% (27 cases). Over amorphous materials of all sorts, they were 1% high and 2% for 50 bond lengths, and 1% high and 13% for 53 coordination numbers. Between like materials the Tauc gap did no better than predicting no change. There were too few cases to judge dielectric constant κ. No formation energy or thermal conductivity was compared.", "properties": {"density": {"bar": "met", "least_change_taken_as_resolved": "10%"}, "Young's modulus": {"bar": "missed, with an error in a change of 20%, against a bar of 13% and 44% for predicting no change", "least_change_taken_as_resolved": "22%"}, "refractive index": {"bar": "missed, with an error in a change of 11%, against a bar of 3.5% and 22% for predicting no change", "least_change_taken_as_resolved": "13%"}, "mean bond length": {"bar": "missed, with an error in a change of 2.7% among films, against a bar of 2% and 22% for predicting no change", "least_change_taken_as_resolved": "4%"}, "mean coordination number": {"bar": "missed, with an error in a change of 13% (15% among films), against a bar of 10% and 69% for predicting no change", "least_change_taken_as_resolved": "17%"}}, "failed": {"Tauc gap, between like materials": "an error in a change of 29%, against a bar of 9% and 24% for predicting no change"}}, "atoms_in_the_cell": {"As": 16, "Ge": 9, "Se": 46, "Te": 29}, "density_g_per_cm3": 4.693, "youngs_modulus_gpa": 15.355, "mean_coordination": 2.4, "mean_bond_length_angstrom": 2.51, "formation_energy_ev_per_atom": -0.029, "bulk_modulus_gpa": 12.122, "shear_modulus_gpa": 5.957, "failures": [], "structure_from_the_learned_potential": {"cubic_cell_side_angstrom": 14.729, "positions_angstrom": {"As": [[0.848, 8.834, 5.784], [5.239, 11.661, 3.558], [6.072, 1.967, 5.852], [11.368, 14.522, 3.799], [13.076, 12.245, 13.463], [3.406, 11.947, 6.61], [5.601, 9.812, 0.068], [14.596, 3.742, 6.265], [9.959, 2.264, 5.772], [0.137, 2.175, 9.052], [2.938, 11.735, 14.12], [10.33, 0.234, 11.83], [6.32, 6.284, 2.683], [13.239, 14.134, 10.008], [10.224, 12.55, 9.684], [3.756, 7.92, 4.603]], "Ge": [[4.894, 2.339, 12.708], [3.397, 4.755, 10.326], [2.922, 2.15, 5.612], [8.142, 14.03, 4.912], [5.662, 7.313, 10.007], [7.334, 10.214, 9.686], [13.735, 10.993, 9.781], [5.585, 4.296, 0.266], [14.692, 0.697, 4.301]], "Se": [[11.387, 10.475, 10.065], [3.972, 2.55, 0.156], [4.713, 6.438, 0.816], [12.651, 1.321, 8.573], [3.212, 2.512, 11.03], [8.505, 1.466, 3.957], [1.359, 0.448, 6.192], [5.366, 10.75, 5.789], [1.582, 11.16, 5.295], [2.795, 7.808, 6.818], [9.817, 7.882, 14.202], [9.221, 12.823, 11.852], [11.307, 6.612, 11.473], [10.376, 4.312, 4.572], [1.675, 5.247, 8.815], [8.819, 8.892, 10.984], [7.092, 4.082, 2.074], [4.842, 5.768, 4.574], [3.5, 8.05, 10.701], [5.966, 11.108, 11.425], [7.591, 12.301, 3.328], [4.501, 1.737, 3.921], [7.154, 7.483, 11.889], [0.065, 11.908, 11.726], [1.812, 4.149, 4.954], [6.346, 8.655, 8.202], [13.46, 13.393, 4.195], [6.479, 14.395, 6.556], [4.293, 2.192, 7.526], [13.937, 12.725, 8.178], [14.413, 8.823, 9.178], [3.288, 9.368, 14.133], [9.402, 1.201, 13.845], [5.562, 9.505, 2.519], [5.814, 0.169, 12.454], [0.51, 0.496, 10.786], [10.291, 13.396, 5.68], [3.351, 6.214, 12.203], [13.137, 2.476, 4.717], [9.142, 8.665, 3.158], [5.225, 12.201, 0.093], [1.275, 1.17, 2.374], [8.436, 11.73, 8.265], [5.433, 5.135, 9.13], [13.323, 10.446, 0.246], [6.539, 4.053, 12.833]], "Te": [[10.833, 12.947, 1.707], [4.042, 12.493, 10.479], [1.647, 11.671, 1.741], [8.762, 1.825, 10.217], [14.511, 7.506, 0.061], [0.197, 8.122, 11.631], [11.65, 3.092, 11.139], [6.48, 0.234, 9.984], [1.349, 7.637, 3.456], [14.295, 4.454, 10.244], [10.964, 4.733, 13.227], [14.632, 13.894, 0.062], [8.559, 14.085, 0.687], [11.487, 7.721, 3.088], [11.949, 10.063, 6.646], [8.18, 5.397, 5.378], [2.834, 10.649, 8.849], [10.233, 7.945, 6.783], [11.943, 2.33, 0.791], [9.067, 9.808, 0.841], [12.36, 8.468, 13.04], [13.679, 6.153, 5.87], [2.916, 13.907, 2.761], [13.983, 3.921, 1.927], [12.808, 9.931, 3.919], [13.542, 1.364, 13.428], [0.254, 4.885, 14.278], [8.38, 3.482, 7.583], [11.868, 6.061, 7.987]]}}, "structure_relaxed_by_dft": {"cubic_cell_side_angstrom": 14.812, "positions_angstrom": {"As": [[1.011, 8.822, 5.73], [5.376, 11.65, 3.636], [6.146, 1.866, 5.777], [11.462, 14.584, 3.778], [13.045, 12.375, 13.396], [3.5, 11.928, 6.472], [5.556, 9.795, 0.206], [14.705, 3.661, 6.273], [9.998, 2.27, 5.827], [0.28, 2.262, 9.049], [2.727, 11.388, 14.197], [10.291, 0.198, 11.909], [6.493, 6.048, 2.888], [13.294, 14.338, 9.945], [10.273, 12.593, 9.878], [3.895, 7.716, 4.586]], "Ge": [[4.847, 2.375, 12.745], [3.426, 4.889, 10.453], [2.956, 2.077, 5.601], [8.258, 14.048, 4.935], [5.686, 7.463, 10.237], [7.248, 10.417, 9.905], [13.703, 11.063, 9.857], [5.59, 4.299, 0.279], [14.76, 0.693, 4.297]], "Se": [[11.409, 10.518, 10.353], [3.882, 2.639, 0.093], [4.879, 6.441, 0.991], [12.936, 1.39, 8.384], [3.257, 2.592, 10.997], [8.598, 1.403, 3.968], [1.353, 0.422, 6.198], [5.558, 10.744, 5.856], [1.941, 10.995, 4.915], [2.968, 7.782, 6.788], [9.891, 7.712, 14.232], [9.139, 12.9, 11.993], [11.737, 6.713, 11.3], [10.464, 4.35, 4.71], [1.723, 5.402, 8.899], [8.588, 9.348, 11.578], [7.122, 3.902, 2.034], [4.9, 5.515, 4.686], [3.526, 8.196, 11.002], [5.693, 11.346, 11.442], [7.691, 12.366, 3.317], [4.491, 1.533, 3.896], [7.248, 7.453, 12.09], [14.806, 12.082, 11.73], [1.871, 4.112, 5.001], [6.412, 8.784, 8.422], [13.584, 13.445, 4.117], [6.584, 14.412, 6.578], [4.401, 2.246, 7.458], [13.878, 12.758, 8.201], [14.461, 8.884, 9.329], [3.213, 9.123, 14.775], [9.532, 1.249, 13.966], [5.909, 9.529, 2.611], [5.717, 0.181, 12.527], [0.492, 0.534, 10.798], [10.426, 13.427, 5.676], [3.392, 6.286, 12.387], [13.214, 2.493, 4.645], [9.281, 8.898, 2.946], [4.883, 12.141, 0.185], [1.289, 1.214, 2.376], [8.501, 11.803, 8.455], [5.475, 5.297, 9.291], [13.305, 10.627, 0.164], [6.53, 4.066, 12.919]], "Te": [[10.856, 13.045, 1.686], [3.832, 12.673, 10.289], [1.06, 11.995, 1.488], [8.724, 1.767, 10.299], [14.63, 7.692, 0.21], [0.294, 8.329, 11.768], [11.848, 2.927, 11.42], [6.462, 0.241, 10.074], [1.418, 7.464, 3.508], [14.504, 4.551, 10.254], [10.226, 4.947, 12.263], [14.538, 14.066, 14.784], [8.593, 14.242, 0.688], [11.564, 7.806, 3.018], [11.979, 10.079, 6.717], [8.187, 5.414, 5.4], [2.733, 10.744, 8.686], [10.378, 7.908, 6.876], [12.117, 2.725, 0.89], [9.246, 9.847, 0.546], [12.474, 8.434, 13.194], [13.897, 6.117, 6.063], [2.785, 13.927, 2.671], [14.322, 4.029, 2.058], [13.025, 9.844, 4.052], [13.564, 1.842, 13.544], [0.673, 5.155, 14.63], [8.259, 3.454, 7.492], [12.012, 6.027, 8.111]]}}, "run_times": ["melt and quench on a learned NEP in LAMMPS, and an anneal on PET-MAD-S 1.6, 6 runs (100 atoms): 951 to 1,105 s each on 4 vCPUs (AMD EPYC).", "r²SCAN+rVV10 relaxation in VASP, 6 runs (100 atoms): 941 to 2,467 s each on 16 vCPUs (AMD EPYC, Intel Xeon).", "r²SCAN response to a field in VASP, with no result, 2 runs: 71 to 138 s each on 16 vCPUs (AMD EPYC, Intel Xeon).", "r²SCAN+rVV10 elastic constants in VASP, 6 runs (100 atoms): 638 to 1,170 s each on 16 vCPUs (AMD EPYC, Intel Xeon).", "HSE06 levels in VASP, 4 runs (100 atoms): 174 to 357 s each on 16 vCPUs (AMD EPYC).", "r²SCAN optical spectrum in VASP, 4 runs (100 atoms): 460 to 1,349 s each on 16 vCPUs (AMD EPYC, Intel Xeon).", "r²SCAN response to a field in VASP, 2 runs (100 atoms): 3,323 to 3,594 s each on 16 vCPUs (AMD EPYC).", "r²SCAN+rVV10 force constants in VASP, 2 runs (100 atoms): 645 to 959 s each on 16 vCPUs (AMD EPYC, Intel Xeon)."]}